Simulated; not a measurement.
{"formula": "LaSe", "space_group": "Fm-3m", "property": "relaxed structure and ground state", "method": {"name": "vdW-DF2", "program": "VASP 6.6.1", "in_general": "The crystal is relaxed with density functional theory in VASP, a plane-wave PAW code, using vdW-DF2, a nonlocal van der Waals functional, with spin. DFT starts from a learned potential's guess (PET-MAD or PET-OMat) where that lies near the starting structure, and from the starting structure too where the guess goes far. A few collinear magnetic orders are tried wherever a moment survives, and the relaxation keeps the starting symmetry unless such an order lowers it. All this is at 0 K, for perfectly ordered crystals, without zero-point energy, spin–orbit coupling or a Hubbard U. VASP gives the energies, forces and stresses, and our own optimiser moves the atoms and the cell, with the stress corrected for the finite cutoff."}, "structure": {"cell": {"a": 6.284}, "sites": [["La", "4a", 0, 0, 0], ["Se", "4b", 0.5, 0.5, 0.5]], "relaxed_in": "vdW-DF2", "starting_structure": "a measured one from the Crystallography Open Database", "before_relaxation": {"space_group": "Fm-3m", "cell": {"a": 6.044}, "sites": [["La", "4a", 0, 0, 0], ["Se", "4b", 0.5, 0.5, 0.5]]}}, "values": {"volume_Å3_per_atom": 31.02, "density_g_per_cm3": 5.83, "formation_energy_eV_per_atom": -1.986, "band_gap_eV": 0.0, "magnetic_order": "none"}, "measured": ["Measured at an unlisted temperature: a = 6.044 Å (Inorganic Materials (USSR) 5, 217, 1969; COD 1539378). The relaxed volume is 12.4% larger."], "notes_on_the_results": {"notes": ["Relaxed LaSe: space group Fm-3m, 2 atoms in the primitive cell, 31.02 Å³ per atom, 5.83 g/cm³", "Neighbours: La has 6 Se at 3.14 Å [LaSe₆ octahedron]. Se has 6 La at 3.14 Å.", "Formation energy: −1.986 eV per atom, from double hcp La (space group P6_3/mmc) and trigonal Se (space group P3_121).", "Magnetism: no moments. No lower state came from starting with parallel spins.", "Band gap (vdW-DF2): none, so it is a metal. The density of states at the Fermi level, averaged over about 0.1 eV, is 0.83 per eV per atom."]}, "run_times": {"this_calculation": ["VASP, vdW-DF2 single point, 3 runs (2 atoms, light settings): from 12 s (4×4×4 k-mesh, spin-polarised) to 25 s (9×9×9 k-mesh, spin-polarised) on 16 vCPUs (Intel Xeon), summing to 53 s.", "The learned potential PET-OMat, finite-difference Hessian to precondition DFT's relaxation, 2 runs (2 atoms): 10 s each on 4 vCPUs (AMD EPYC).", "VASP, vdW-DF2 relaxation, 2 runs (2 atoms): 45 s (9×9×9 k-mesh, 3 steps) and 82 s (12×12×12 k-mesh, 5 steps) on 16 vCPUs (AMD EPYC).", "VASP, vdW-DF2 single point with band energies (2 atoms, 9×9×9 k-mesh, bands at 72 k-points): 24 s on 16 vCPUs (Intel Xeon).", "Together these used 56 vCPU-minutes."]}}